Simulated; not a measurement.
{"film": "amorphous In–Ga–Zn oxide (In:Ga:Zn = 2:3:1)", "defect": "an oxygen vacancy", "series": "Oxygen vacancies in amorphous In–Ga–Zn oxide (In:Ga:Zn = 2:3:1), from site to site", "method": "Plane-wave PAW DFT in our DFT code, at the one k-point (¼, ¼, ¼) and at the film's own fixed lattice. r²SCAN found the structures, with the middle of a smooth cutoff at 330 eV in the searches and then at 540 eV. HSE06, DD-PBE0 and HISS are single points at those structures, at 510 eV. DD-PBE0 has 1/ε∞ = 0.282 of exact exchange, by the film's calculated ε∞, and HISS is a double range-separated hybrid. An even number of electrons was relaxed without spin, and then tested for a lower magnetic state in r²SCAN, but in the hybrids only at saddles with a narrow gap. \"HSE06, relaxed\" is no single point, but has each structure converged again in HSE06. At each charge DFT relaxed starting structures about the site, and for a full shell that stayed there a learned potential proposed more. The lowest form at the site was taken, which needn't be the lowest in the cell. Where hops were searched, it then settled, step by step, into any lower minimum that it reaches with its electrons kept, either over less than 0.2 eV or, if that minimum is no hop away, by a way no higher than its lowest hop. Values are for the settled form unless they say otherwise. A vacancy lies at that O site of the perfect film which is left over when all O are matched to those by the least movement, so it can move while trapped electrons stay on some of the same metals. An ionised one often settles at another site, and its main level then includes that move. Annealing, which wasn't done, would let an ionised one find lower sites and the glass close up further about it, and so raise its levels. A formation energy has the Fermi level at the conduction edge, counts O from ½O₂ and H from ½H₂ at rest, and has Kumagai and Oba's correction for a charge's images. A level (q/q′) is the Fermi level at which those charges tie. Levels are counted from the same method's conduction edge in the perfect cell, with its atoms at rest, so a negative one is in the gap and a positive one in the band. That edge is at Γ, from a 2×2×2 mesh. Electrons that spread over more than a quarter of the atoms are the band's, and give no value. Atoms' shares and charges, lengths and harmonic wavenumbers are r²SCAN's. A free energy adds the ideal gas and three modes for each atom that comes or goes, and no other change in the film's vibrations or edges. To see whether the glass itself had relaxed, each full shell's form was undone, with any missing O put back in the best of up to 25 holes. A form one hop away wasn't, and may include such a gain. It's the end of one of the lowest few hops, and others may end lower. In, Ga and Zn count as bonded to O within 2.65, 2.35 and 2.5 Å, and to H within 2.45, 2.2 and 2.25. A bond to O is broken or made if it passes that by 0.15 Å on both sides. Coordinates are in Å from the O, the vacant site, the H or the middle of two H.", "film's_making": "The film is modelled by 8 cubic, periodic and stoichiometric cells of 174 atoms, with no surface and no hydrogen of their own. A learned potential cooled each from a melt, at 10 K/ps from 1,900 to 700 K, at no pressure. r²SCAN relaxed the cells to zero pressure, though a cube keeps a shear stress of about 1 GPa, and aged them: it put a vacancy (neutral, and +2) or a proton at each O, or a hydride beside each metal atom, relaxed, undid that and relaxed again, and kept any form that was over 0.04 eV lower with no O–O or metal–metal bond. A wider search can still find lower ones. A sputtered or ALD film isn't made so, and its structure may differ.", "known_errors": "At 34 sites r²SCAN's search was repeated with twice the effort and another seed. Of their 60 forms, 49 kept their energy within 0.05 eV. Seven came out lower, by up to 0.4 eV (about 30% of r²SCAN's gap), and four higher, by up to 0.75. Forms in five compositions were relaxed again in cells eight times as large, in r²SCAN at the lower cutoff and with no new search. Some bare vacancies then gave their electrons to the band, and fell by 0.4 to 1.5 eV (30% of r²SCAN's gap or more), so the small cell can hold forms that a film wouldn't. They were all three neutral ones whose filled level lay within 0.3 eV of the conduction edge, three of 13 from there to 0.7, and seven of nine at +1 within 0.6, but none of 13 deeper forms. With electrons kept at the defect, 39 levels moved by 0.05 eV (root mean square; 4% of that gap), and 81 formation energies by 0.06, but 20 others, in which more than five atoms move over 0.5 Å, by 0.18 (15%). At the same structures, 16 r²SCAN levels differed in VASP by 0.04 eV, and 40 formation energies by 0.07 (root mean squares; 3 and 5% of the gap). From each method's conduction edge, 29 levels lay on average 0.57 eV higher in r²SCAN than in the RPA with G₀W₀'s edge, and 0.40 higher in HSE06 (19 and 14% of G₀W₀'s gap). DD-PBE0's and HISS's differed from the RPA's by 2 and 5% of it (root mean squares), though their gaps are 17% wider. Where the ionised vacancy barely stays at its site, how far it settles depends on the search. ", "lab_check": "We found no measured thermodynamic level or formation energy of this defect in an amorphous film, so those and their trends with composition are unchecked. In crystalline ZnO, each method makes the vacancy deep, with no stable +1 charge, as is observed. Its filled level's depth there was 32% (1.0 eV) less than its absorption peak's energy in HSE06, which misses our bar of 0.8 eV, and 9 to 11% less in DD-PBE0 and HISS. With no bar set, 53 neutral vacancies' filled levels in amorphous InGaZnO₄ were compared with the mean optical depths of states in two sorts of transistor, which were put down to vacancies only by comparison with DFT. On average HSE06's were 17 and 31% too shallow, DD-PBE0's 36 and 13% too deep, and HISS's within 15%. HSE06's gap of amorphous InGaZnO₄ is 21% under measured ones, and DD-PBE0's and HISS's are 8 to 9% over.", "cell": {"atoms": "In24 Ga36 Zn12 O102", "side_Å": 13.03, "film's_density_g/cm³": 5.81}, "site": "cell 1, site 167 (InGa2Zn), an O that was chosen at random, apart from its cell's others", "that_O_in_the_perfect_film": {"its_metals_(and_how_many_O_each_has)": "Ga at 1.92 Å (5 O), Ga at 1.94 Å (5 O), Zn at 2.03 Å (4 O), In at 2.43 Å (6 O)", "Bader_charge_e": -1.31, "electron's_potential_energy_over_the_mean_at_O_eV": -0.08, "atoms_within_3.5_Å_xyz": "O 0.00 0.00 0.00; Ga -0.70 1.71 0.53; Ga -1.67 -0.91 -0.37; Zn 1.25 -1.44 0.68; In 1.74 0.93 -1.42; O -2.18 0.28 1.25; O 0.28 2.40 -0.97; O -0.79 -1.76 -1.89; O 2.43 -1.08 -0.78; O 0.49 2.33 1.86; Ga 2.01 1.23 1.99; O 1.91 -0.58 2.44; O 2.90 1.42 0.37; O 0.34 -2.75 1.82; O -3.29 -0.12 -0.93; O -2.28 2.59 0.18"}, "cell's_gap_eV": {"r²SCAN": 1.36, "HSE06": 2.52, "DD-PBE0": 3.54, "HISS": 3.45, "HSE06, relaxed": 2.57}, "calculated_static_permittivity_in_the_correction": 12.9, "charges": [{"charge": "+2", "starting_structures": "27, of which 1 went to another place or bonding", "film's_change": {"furthest_move": "O by 0.89 Å", "move_over_0.5_Å": "3 O and 1 Zn", "bonds_broken": "2 In–O, 1 Ga–O and 1 Zn–O", "bonds_made": "1 Ga–O and 2 Zn–O"}, "atoms_within_3.5_Å_xyz": "O -1.45 -0.18 1.09; Ga -0.83 1.57 0.68; O -0.35 -1.41 -1.44; O 0.21 1.93 -0.86; Ga -1.88 -1.14 -0.44; Zn 1.05 -2.01 0.04; In 1.99 0.93 -1.52; O 2.43 -1.02 -0.75; O 0.39 2.08 1.94; Ga 2.01 1.12 1.96; O 1.89 -0.61 2.53; O 0.26 -2.76 1.70; O 2.92 1.44 0.37; O -2.44 2.35 0.40; Ga 0.41 -1.27 -3.19", "formation_energy_eV": {"r²SCAN": 2.74, "HSE06": 2.9, "DD-PBE0": 3.8, "HISS": 3.89, "HSE06, relaxed": 2.96}, "of_which_the_images'_correction_in_r²SCAN_eV": 0.43}, {"charge": "+1", "starting_structures": "3, of which 3 gave electrons to the conduction band", "no_form": "r²SCAN found none here, and the hybrids weren't tried."}, {"charge": "0", "starting_structures": "39, of which 26 gave electrons to the conduction band", "trapped_electrons": {"of_the_highest_filled_level": "In with 3 O has 30% (and gains 0.83 e), Ga with 4 O has 10% (and gains 0.27 e)", "closest_of_those_metals": "In–Ga at 2.75 Å, against 3.32 in the perfect film"}, "has_settled_at_another_O_site": {"its_metals_(and_how_many_O_each_has)": "Ga at 2.01 Å (5 O), In at 2.04 Å (5 O), Ga at 2.08 Å (5 O), Ga at 2.18 Å (5 O)", "Bader_charge_e": -1.32, "electron's_potential_energy_over_the_mean_at_O_eV": 0.23}, "from_the_chosen_site_Å": 2.53, "film's_change": {"furthest_move": "O by 1.90 Å", "move_over_0.5_Å": "2 O", "bonds_broken": "3 In–O and 1 Ga–O", "bonds_made": "1 Ga–O and 1 Zn–O"}, "atoms_within_3.5_Å_xyz": "In -0.95 -0.61 1.37; O 1.72 -0.44 -0.72; Ga -1.54 0.97 -0.80; Ga 1.58 1.42 -0.75; Ga 0.51 -1.34 -1.80; O -0.08 2.11 -0.93; O -1.11 -0.46 -2.03; O 0.21 -2.31 2.00; O -3.19 0.85 0.11; O -0.10 -3.04 -1.36; O 2.72 2.00 0.60", "trapped_electrons'_Kohn–Sham_level_eV": {"r²SCAN": -0.5, "HSE06": -1.02, "DD-PBE0": -1.88, "HISS": -1.46, "HSE06, relaxed": -1.54}, "formation_energy_eV": {"r²SCAN": 2.86, "HSE06": 2.55, "DD-PBE0": 2.59, "HISS": 2.82, "HSE06, relaxed": 2.51}, "formation_energy_at_the_chosen_site,_before_it_settles_eV": {"r²SCAN": 4.2, "HSE06": 4.03, "DD-PBE0": 4.13, "HISS": 4.55, "HSE06, relaxed": 4.0}}], "level_(+2/0)_from_the_conduction_edge_eV": {"r²SCAN": 0.06, "HSE06": -0.18, "DD-PBE0": -0.6, "HISS": -0.54, "HSE06, relaxed": -0.22}, "stable_charge_at_the_conduction_edge,_before_any_hop": {"r²SCAN": "+2", "HSE06": "0", "DD-PBE0": "0", "HISS": "0", "HSE06, relaxed": "0"}, "those_methods_agree_on_it": false, "levels_with_every_charge_at_the_chosen_site_eV": {"(+2/0)": {"r²SCAN": 0.73, "HSE06": 0.56, "DD-PBE0": 0.16, "HISS": 0.33, "HSE06, relaxed": 0.52}}, "repeats": [{"method": "Exact exchange with RPA correlation in our DFT code, on r²SCAN's orbitals, with a screening cutoff of 200 eV and at the same k-point and structures. The program warns of so coarse a mesh, but in one InGaZnO₄ cell a 2×2×2 one moved a level and two barriers by under 0.01 eV (about 1% of a barrier). The gap and the edge are G₀W₀'s, on r²SCAN, with a 2×2×2 mesh and a screening cutoff of 100 eV, and the images' correction is r²SCAN's.", "cell's_gap_eV": 3.1, "level_(+2/0)_from_the_conduction_edge_eV": -0.55}], "note_on_the_runs": "A run of rough relaxations has up to four, with the time of all and the steps of the longest.", "run_times": ["rough r²SCAN relaxations of a search, in our DFT code, 26 runs (173 to 174 atoms): 49 to 640 s each on 8 vCPUs (AMD EPYC).", "relaxations with a learned potential, and not DFT, 2 runs (173 atoms): 5 to 6 s each on one shared H100.", "rough r²SCAN relaxations of a search, in our DFT code, 4 runs (173 to 174 atoms): 108 to 238 s each on 4 vCPUs (AMD EPYC).", "r²SCAN relaxation and single point, in our DFT code, 3 runs (173 atoms): 309 to 523 s each on 8 vCPUs (Intel Xeon).", "single points in HSE06, DD-PBE0, HISS, with the search for lower states, in our DFT code, 3 runs (173 atoms): 43 to 49 s each on one H100.", "HSE06 relaxation and single point, in our DFT code, 3 runs (173 atoms): 24 to 40 s each on one H100.", "the molecule O₂ in each method, in our DFT code (2 atoms): 42 s on one H200.", "r²SCAN force constants by finite differences, in our DFT code (174 atoms): 212 s on 8 vCPUs (AMD EPYC).", "single point with r²SCAN, then GW, in our DFT code (174 atoms): 42 s on one H100.", "single point with r²SCAN, then the RPA, in our DFT code, 2 runs (173 atoms): 95 to 102 s each on one H100.", "rough r²SCAN relaxations of a search, in our DFT code (174 atoms): 13 s on one H200.", "r²SCAN relaxation and single point, in our DFT code (174 atoms): 17 s on one H200.", "single points in HSE06, DD-PBE0, HISS, with the search for lower states, in our DFT code (174 atoms): 57 s on one H200.", "HSE06 relaxation and single point, in our DFT code (174 atoms): 25 s on one H200.", "single points in r²SCAN, HSE06, DD-PBE0, HISS, with the search for lower states, in our DFT code (174 atoms): 138 s on one H200.", "single points in HSE06, with the search for lower states, in our DFT code (174 atoms): 40 s on one H200."]}